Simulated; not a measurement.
{"formula": "CrSeS", "space_group": "P6_3mc", "property": "orbital make-up of the electronic states", "method": {"name": "r²SCAN+rVV10, with Löwdin's projections of the states", "program": "our DFT code", "known_error": "In our tests on 61 crystals, our DFT code and VASP agreed within 0.05 eV on a centre and 1 point on a share nine times in ten, but another choice of orbitals often changes a share by 10 to 60% of itself, and typically moves a centre by 0.1 eV, or by 0.3 for an early metal's d and 0.7 for a metal's p."}, "notes": ["Our DFT code projects the states on free atoms' orbitals, made orthogonal by Löwdin's method, and our own script averages over energy, so counts and shares are approximate.", "A shell's centre is the mean energy of the middle 80% of its filled states, over all its element's atoms, and its marks are the means around their 10% and 90% points. Its count includes its share of the bonds, so a formally empty shell has one too.", "Energies are from the valence-band top, and states are counted down to −17 eV. A shell may have gaps between its marks, so its centre is a mean and needn't be a level. Weight in a distant band can pull a mark far out, and the centre too.", "The shares of the highest filled and the lowest empty state are means over any states that are degenerate with them. Those within 0.3 eV can differ, since a flatter band nearby can outweigh that state.", "The rest of the states lies in shells that aren't named, such as most elements' outer s, or in no orbital, as between the atoms. Most metals' empty p shells aren't projected on, so their neighbours' counts and shares take in part of that weight.", "These states are calculated without spin–orbit coupling, which would split Se 4p.", "The remaining notes are on the crystal's structure and ground state.", "Without a U, the gap in r²SCAN+rVV10 of a compound with moments on an open d shell can be several times too narrow.", "r²SCAN+rVV10 can choose the wrong magnetic order, or give one to a crystal that really has none."], "caution": "The crystal's structure or ground state is in some doubt; see the notes after the results.", "structure": {"cell": {"a": 3.214, "c": 12.488}, "sites": [["Cr", "2a", 0, 0, 0], ["Se", "2b", "1/3", "2/3", 0.1298], ["S", "2b", "1/3", "2/3", 0.8878]], "relaxed_in": "r²SCAN+rVV10", "starting_structure": "a calculated one from the Open Quantum Materials Database"}, "values": {"filled_shells": {"Cr 3d": {"electrons_per_atom": 5.0, "centre_eV": -2.22, "lower_mark_eV": -6.0, "upper_mark_eV": -0.4}, "Se 4p": {"electrons_per_atom": 4.2, "centre_eV": -2.98, "lower_mark_eV": -5.4, "upper_mark_eV": -0.9}, "S 3p": {"electrons_per_atom": 4.4, "centre_eV": -3.09, "lower_mark_eV": -5.2, "upper_mark_eV": -0.9}}, "shares_within_0.3_eV_of_the_valence_band_top_percent": {"Cr 3d": 54, "S 3p": 23, "Se 4p": 19, "the rest": 4}, "shares_within_0.3_eV_of_the_conduction_band_bottom_percent": {"Cr 3d": 56, "Se 4p": 23, "S 3p": 17, "the rest": 4}, "shares_of_the_highest_filled_state_percent": {"S 3p": 49, "Se 4p": 28, "Cr 3d": 22, "the rest": 2}, "shares_of_the_lowest_empty_state_percent": {"Cr 3d": 57, "Se 4p": 23, "S 3p": 16, "the rest": 4}}, "ground_state": {"method": "r²SCAN+rVV10", "program": "our DFT code", "energy_above_hull_meV_per_atom": 202, "magnetic_order": "antiferromagnetic", "kind_of_order_is_decided_in_this_method": false}, "notes_on_the_results": {"notes": ["The remaining notes are on the crystal's structure and ground state.", "The magnetic order is undecided, since the states that were compared may fill their orbitals differently.", "In its magnetic order, a distortion strains the crystal by up to 0.6%, which is averaged out in the structure that is given."]}, "run_times": {"this_property": ["Our DFT code, r²SCAN+rVV10 single point with density of states (24 atoms, 90 k-points, 450-point k-mesh for the density of states, spin-polarised): 2.4 min on 16 vCPUs (AMD EPYC)."]}}